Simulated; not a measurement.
{"material": "Fd-3m C(110) on P4₂/mnm IrO₂(100), which rearranged", "what": "A dielectric film's permittivity, and the inverse capacitance of its ideal interface, calculated in r²SCAN+rVV10", "check_against_measurements": "The interface capacitance from this method failed its check against measurements, so it is only an ideal, abrupt interface's and shouldn't be taken for a real device's. On six measured capacitors it did worse than guessing, being about 60 m²/F too low for two of amorphous Al₂O₃, for which sapphire stood in, and from 7 too low to 9 too high for the others. The permittivities were far better than guessing, but also missed the bars that were set beforehand: the static one through a few crystals with soft modes, and the electronic one narrowly.", "cell": {"method": "Both lattices are from r²SCAN+rVV10 in VASP, and the electrode is strained to fit the film. This is the pair's smallest fit, whose faces needn't be those that would grow. The learned potential PET-MAD, with D3's dispersion, relaxed 32 placings and chose the endings and how the two lie. r²SCAN+rVV10 in our DFT code then relaxed the stack to 0.01 eV/Å, within any symmetry that it nearly had, and with the electrode's last 3 Å held where that potential left it. The DFT runs have no spin. It wasn't searched for unstable modes, and nothing tests whether the two would react.", "film": {"bulk_lattice_lengths_A": [3.559, 3.559, 3.559], "atoms": 108, "thickness_between_outer_atoms_A": 21.0, "plane_at_the_interface_before_relaxing": "6 C"}, "electrode": {"bulk_lattice_lengths_A": [4.47, 4.47, 3.159], "atoms": 36, "thickness_between_outer_atoms_A": 13.5, "plane_at_the_interface_before_relaxing": "2 O", "strain_in_the_plane": "−2.4% and −2.5%"}, "shortest_distance_across": "1.36 Å, from the electrode's O to the film's C"}, "warnings": ["Hydrogen closes the film's outer face.", "Some of these results are doubtful; see the notes after them."], "definitions": "The permittivity is along the film's normal. For a film of thickness t, 1/C per area is t/(ε ε₀) plus this one interface's inverse capacitance, and a capacitor's other interface adds its own. t counts from where the film would begin if all its atoms had the density of its middle, and each Å by which that plane is moved into the film adds 11.29/ε m²/F. A negative value only means that the film acts thinner than t. The added oxide thickness is the same quantity in Å of SiO₂. The electrode's imperfect screening is included. A small part of that, the Fermi level's rise within its bands, was worked out from its levels outside the program. Here t counts from 0.41 Å above the electrode's highest atom. Our DFT code's own output counts t from the input's dielectric_boundary, midway between the two sides, and lacks that small part, so it prints another value.", "with_relaxed_ions": {"method": "r²SCAN+rVV10, on 6×4 k-points with 0.15 eV of Gaussian smearing. A charged sheet over the film draws in 3×10¹² electrons per cm², and the values come from a straight line through the potential's change in the film. The ions relax in its field, at 0 K, with the film free along its normal and in shear but clamped in its plane. Constant forces cancel those that the first relaxation left.", "program": "Our DFT code (PAW, 500 eV)", "known_error": "The permittivity was a median of 4% from measurements at room temperature, on 39 crystals, but four of the five measured above 30 came out 18 to 110% too high. The inverse capacitance failed its check, and in trials on about 40 stacks a thicker film, a tighter relaxation or an electrode's finer k-mesh moved it by up to 0.8 m²/F, but for one that then fell into another structure.", "errors_from_the_lines_bend_and_any_leak_alone": {"permittivity": 0.04, "inverse_capacitance_m2_per_F": 0.1}, "static_permittivity": 5.82, "inverse_interface_capacitance_m2_per_F": -1.1, "added_oxide_thickness_A": -0.4}, "with_frozen_ions": {"method": "r²SCAN+rVV10, on 6×4 k-points with 0.15 eV of Gaussian smearing. A charged sheet over the film draws in 3×10¹² electrons per cm², and the values come from a straight line through the potential's change in the film. The ions are frozen.", "program": "Our DFT code (PAW, 500 eV)", "known_error": "The permittivity was 5% too high on average, against 36 measured crystals. This inverse capacitance wasn't compared with measurements. A k-mesh twice as fine moved it by up to 0.3 m²/F on ten electrodes. VASP repeated it within 0.5 on five of the six stacks that had a value in both codes.", "errors_from_the_lines_bend_and_any_leak_alone": {"permittivity": 0.04, "inverse_capacitance_m2_per_F": 0.2}, "electronic_permittivity": 5.82, "inverse_interface_capacitance_m2_per_F": -0.4, "added_oxide_thickness_A": -0.1}, "bulk_crystal": {"method": "The dielectric response of the film's bulk crystal in r²SCAN+rVV10, along the film's normal, at 0 K and in a fixed cell", "program": "our DFT code", "known_error": "Against measurements, the electronic value was 5% too high on average (41 crystals). The static one was a median of 5% off (43), but up to 60% too high where a mode is soft, and over three times too high in rutile.", "pressure_at_this_lattice_GPa": -0.5, "static_permittivity": 5.79, "electronic_permittivity": 5.79}, "structure": {"about": "As relaxed above. The first 108 atoms are the film's.", "cell_in_the_plane_A": [[2.516, 3.559], [-5.033, 3.559]], "symbols": "C C C C C C C C C C C C C C C C C C C C C C C C C C C C C C C C C C H H C C C C C C C C C C C C C C C C C C C C C C C C C C C C C C C C C C H H C C C C C C C C C C C C C C C C C C C C C C C C C C C C C C C C C C H H O Ir O O Ir O O Ir O O Ir O O Ir O O Ir O O Ir O O Ir O O Ir O O Ir O O Ir O O Ir O", "positions_A": "-1.27 6.29 40.62; -2.53 5.43 40.62; -2.53 4.52 39.39; -1.27 3.64 39.39; -3.79 2.75 38.13; -2.53 5.42 38.13; -2.53 4.53 36.87; -1.27 3.64 36.87; -1.27 6.31 35.61; -2.53 5.42 35.61; -2.53 4.53 34.35; -1.27 3.64 34.35; -1.27 6.31 33.10; -2.53 5.42 33.10; -2.53 4.53 31.84; -1.27 3.64 31.84; -3.79 2.75 30.58; -2.53 5.42 30.58; -2.53 4.53 29.32; -1.27 3.64 29.32; -3.79 2.75 28.06; -2.53 5.42 28.06; -2.53 4.53 26.81; -1.27 3.64 26.80; -3.78 2.75 25.55; -2.53 5.42 25.55; -2.53 4.53 24.29; -1.27 3.64 24.29; -3.78 2.75 23.03; -2.52 5.42 23.03; -2.52 4.51 21.76; -1.26 3.63 21.76; -1.28 6.27 20.68; -2.50 5.47 20.59; -3.79 3.33 41.53; -2.53 4.84 41.53; 1.25 2.73 40.62; -0.01 1.88 40.62; -0.01 0.97 39.39; -3.79 3.64 39.39; 1.25 2.75 38.13; -0.01 1.86 38.13; -0.01 0.97 36.87; -3.79 3.64 36.87; 1.25 2.75 35.61; -0.01 1.86 35.61; -0.01 0.97 34.35; -3.79 3.64 34.35; 1.25 2.75 33.10; -0.01 1.86 33.10; -0.01 0.97 31.84; -3.79 3.64 31.84; 1.25 2.75 30.58; -0.01 1.86 30.58; -0.01 0.97 29.32; -3.79 3.64 29.32; 1.25 2.75 28.06; -0.01 1.86 28.07; -0.01 0.97 26.81; -3.79 3.64 26.81; 1.25 2.75 25.55; -0.01 1.86 25.55; -0.01 0.97 24.30; -3.78 3.64 24.29; 1.24 2.74 23.04; -0.02 1.86 23.06; -0.02 0.96 21.83; -3.79 3.70 21.78; 1.26 2.69 20.58; -0.01 1.80 20.59; 1.25 3.33 41.53; -0.01 1.28 41.53; -1.27 2.73 40.62; -2.53 1.88 40.62; -0.01 4.52 39.39; 1.25 3.64 39.39; -1.27 2.75 38.13; -0.01 5.42 38.13; -0.01 4.53 36.87; 1.25 3.64 36.87; -1.27 2.75 35.61; -0.01 5.42 35.61; -0.01 4.53 34.35; 1.25 3.64 34.35; -1.27 2.75 33.10; -0.01 5.42 33.10; -0.01 4.53 31.84; 1.25 3.64 31.84; -1.27 2.75 30.58; -2.53 1.86 30.58; -0.01 4.53 29.32; 1.25 3.64 29.32; -1.27 2.75 28.06; -0.01 5.42 28.06; -0.01 4.53 26.80; 1.25 3.64 26.81; -1.27 2.75 25.55; -0.01 5.42 25.54; -0.01 4.53 24.28; 1.25 3.64 24.29; -1.27 2.75 23.03; -2.53 1.86 23.02; -0.01 4.51 21.73; 1.24 3.64 21.76; -1.23 2.72 20.51; -2.59 1.95 20.54; -1.27 3.33 41.53; -0.01 4.84 41.53; -0.45 1.16 6.00; -1.39 2.49 7.03; 0.41 2.37 7.89; -2.08 1.52 8.54; 1.14 3.40 9.35; -0.63 3.57 10.22; -0.63 0.90 10.82; -1.37 2.51 11.68; 0.39 2.34 12.55; 0.39 5.00 13.13; 1.15 3.40 14.00; -0.61 3.59 14.89; -0.60 0.91 15.43; -1.36 2.50 16.34; 0.41 2.30 17.18; 0.33 4.86 17.65; 1.25 3.35 18.59; -0.89 3.36 19.30; -2.96 2.94 6.00; -3.91 4.27 7.03; -2.11 4.14 7.89; -4.59 3.29 8.54; -1.37 5.18 9.35; -3.14 5.35 10.22; -3.14 2.68 10.82; -3.89 4.29 11.68; -2.12 4.12 12.55; -2.12 6.78 13.13; -1.36 5.18 14.00; -3.12 5.36 14.87; -3.11 2.69 15.42; -3.86 4.28 16.30; -2.14 4.11 17.21; -2.09 6.68 17.69; -1.36 5.20 18.82; 0.07 1.02 19.48"}, "notes_on_the_results": {"warnings": ["The electrode's bonds have changed by 0.24 Å rms since it was joined, so it may no longer have the named structure.", "At the interface, 1 O of the electrode's atoms lost at least half of their bonds within it."]}, "run_times": ["structure search with the learned potential PET-MAD and D3 (144 atoms): 594 s on 16 vCPUs (AMD EPYC).", "r²SCAN+rVV10 relaxation of the stack in our DFT code (144 atoms): 160 s on 32 vCPUs (AMD EPYC).", "r²SCAN+rVV10 gating of the stack with frozen ions in our DFT code (144 atoms): 433 s on 16 vCPUs (AMD EPYC).", "r²SCAN+rVV10 gating of the stack with relaxed ions in our DFT code (144 atoms): 1,043 s on 32 vCPUs (AMD EPYC).", "r²SCAN+rVV10 dielectric response of the bulk crystal in our DFT code (2 atoms): 11 s on 16 vCPUs (AMD EPYC)."]}